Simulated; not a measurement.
{"formula": "ScGaSn2", "space_group": "P4/mmm", "property": "optical response and colour of a metal", "method": {"name": "r²SCAN", "program": "dft", "known_error": "In our tests on 21 metals, its reflectance near 633 nm missed the measured one by 4 percentage points in the median, but by 19 to 28 in copper, TiN and AuAl₂, and in an earlier test by 38 in VN."}, "notes": ["The spectrum is that of independent particles, without local fields or spin–orbit coupling. The free electrons' damping isn't calculated, but taken as 0.1 eV. The transitions between bands are smeared by 0.1 eV, and their lifetimes, which would smooth peaks and dips, are left out.", "A reflectance is a flat surface's at normal incidence, and the colour is that of its mirror reflection in daylight. They and ε are means over polarisations. The film is free-standing and has that mean ε, and the sunlight is AM1.5G. The sphere is far smaller than the wavelength, and a value for a range is a mean over photon energy.", "The lowest plasmon is taken as the first energy at which ε₁ rises through zero with an ε₂ under 2, or under 5 if that zero is sharp. The strongest peak of energy loss can lie far higher. Over 8 eV ε₁ often grazes zero, so the plasmon can be many eV wide, and another zero could have counted. Its energy hasn't been tested against measurement.", "The remaining notes are on the crystal's structure and ground state.", "r²SCAN puts grey tin, the reference for Sn, about 0.1 eV per atom too far below white tin, the metal (against the real difference in Mehl et al., arXiv:2010.07168). So a metal's formation energy can be about 0.1 eV too high for each Sn atom, as our fit to measured intermetallics also finds, with a wide scatter. That changes its energy above the hull only where elemental Sn is a competing phase."], "structure": {"cell": {"a": 4.406, "c": 4.53}, "sites": [["Sc", "1a", 0, 0, 0], ["Ga", "1c", 0.5, 0.5, 0], ["Sn", "2e", 0, 0.5, 0.5]], "relaxed_in": "r²SCAN", "starting_structure": "a calculated one from the Alexandria database"}, "values": {"unscreened_plasma_energy_of_free_electrons_eV": 6.44, "least_unscreened_plasma_energy_over_polarisations_eV": 5.46, "polarisation_of_plasmon_and_onset": "across c", "lowest_plasmon_eV": 14.03, "interband_onset_eV": null, "reflectance_percent": {"450 nm": 66, "550 nm": 70, "633 nm": 73, "650 nm": 73}, "permittivity_at_633_nm": {"ε1": -18, "ε2": 26}, "interband_ε2": {"0.5 eV": 103, "0.75 eV": 85, "1 eV": 63, "1.25 eV": 47, "1.5 eV": 39, "2 eV": 25, "3 eV": 16, "5 eV": 7.6}, "plasmonic_quality_−ε1/ε2_at_633_nm": 0.7, "colour_CIELAB": {"L*": 87, "a*": 0, "b*": 3, "C*": 3}, "sunlight_absorbed_by_an_opaque_piece_percent": 26, "daylight_through_a_10_nm_film_percent": 16, "width_of_hyperbolic_range_eV": 0.0, "absorption_of_a_small_sphere_in_water_um2_per_um3": {"400 to 700 nm": 11, "700 to 1350 nm": 2.5}, "mean_interband_ε2_from_800_to_2500_nm": 65}, "ground_state": {"method": "r²SCAN", "program": "dft", "energy_above_hull_meV_per_atom": 123, "magnetic_order": "none"}, "notes_on_the_results": {"notes": ["The free electrons' plasma energy is 6.44 eV (6.9 across c and 5.5 along c). The plasmon is given for light polarised across c, where the crystal conducts best. With the transitions between bands, the lowest plasmon lies at 14.03 eV, where that polarisation's ε₁ rises through zero and ε₂, with the free electrons' part, is 0.12.", "For light polarised across c, the ε₂ of the transitions between bands is already over 1 at 0.3 eV, the lowest energy that is looked at, so no onset is given. A clear window, in which it stays under 1 just above the plasmon, is looked for only where the plasmon lies under 5 eV.", "At 633 nm, depending on the polarisation, it reflects 72% across c and 74% along c, a contrast of 3 points by the unrounded values.", "The absorption of a small sphere of it in water has no strong, clear peak between 0.5 and 5 eV, but rises to 50 μm² per μm³ by 5 eV. The sphere's plasmon needs ε₁ near −3.5 and a small ε₂."]}, "run_times": {"this_property": ["r²SCAN single point with independent-particle optics (4 atoms, 686 k-points, 58 bands, k·p interpolation between the k-points): 44 s on 4 vCPUs (AMD EPYC)."]}}